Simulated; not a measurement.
{"formula": "Cu2Ge3O8", "space_group": "C2/m", "property": "infrared spectrum", "method": {"name": "r²SCAN, from the harmonic vibrations at Γ and the Born charges, with those charges from Berry phases, and with the electronic permittivity in HSE06", "program": "dft", "known_error": "In our tests of r²SCAN on 200 measured infrared and Raman lines of 41 crystals, half of the frequencies were within 1.6% and nine in ten within 7%, soft ones worst, but no intensity was compared with a measurement; none of those tests was on a magnet."}, "notes": ["In our tests HSE06's electronic permittivity was 5% below the measured one in MnO, and 7 to 25% below PBEsol+U's in four oxides.", "By symmetry, the optical modes are 10Ag + 8Bg, seen in Raman spectra alone; and 7Au + 11Bu, seen in infrared spectra alone.", "Only a few kinds of bond are examined in naming a mode's motion, so it may also stretch others.", "The magnetic order has less symmetry than the atoms, and the modes are averaged over its domains, so any splitting that it causes is left out.", "The lines are at their harmonic, transverse frequencies. Stability away from Γ wasn't calculated. Intensities are areas, averaged over directions and for a mole of the formula as it's written. A relative one has the largest as 100, and is null where symmetry forbids the line. Brackets give the direction of the field that is absorbed. Only the main shares of the kinetic energy are given.", "The remaining notes are on the crystal's structure and ground state.", "r²SCAN can choose the wrong magnetic order, or give one to a crystal that really has none."], "caution": "The crystal's structure or ground state is in some doubt; see the notes after the results.", "structure": {"cell": {"a": 9.783, "b": 5.63, "c": 4.956, "beta": 101.15}, "sites": [["Cu", "4i", 0.2806, 0, 0.9314], ["Ge", "2a", 0, 0, 0], ["Ge", "4h", 0, 0.2616, 0.5], ["O", "4i", 0.0962, 0, 0.3633], ["O", "4i", 0.3954, 0, 0.6084], ["O", "8j", 0.1169, 0.2269, 0.868]], "relaxed_in": "r²SCAN", "starting_structure": "a calculated one from the Alexandria database"}, "values": {"infrared_active_lines": 18, "strongest_line_cm-1": 446, "its_intensity_km_per_mol": 2636, "total_intensity_km_per_mol": 8437, "highest_polar_longitudinal_frequency_cm-1": 749, "lines": [{"frequency_cm-1": 150, "symmetry": "Ag", "relative_intensity": null, "raman_active": true, "kinetic_energy": "Cu 98%"}, {"frequency_cm-1": 153, "symmetry": "Bg", "relative_intensity": null, "raman_active": true, "kinetic_energy": "Ge 72%, Cu 17%"}, {"frequency_cm-1": 158, "symmetry": "Au (∥ b)", "relative_intensity": 1, "raman_active": false, "kinetic_energy": "Cu 58%, Ge 32%"}, {"frequency_cm-1": 159, "symmetry": "Bu (⊥ b)", "relative_intensity": 3, "raman_active": false, "kinetic_energy": "Cu 53%, Ge 39%"}, {"frequency_cm-1": 181, "symmetry": "Bu (⊥ b)", "relative_intensity": 1, "raman_active": false, "kinetic_energy": "Ge 65%, Cu 28%"}, {"frequency_cm-1": 200, "symmetry": "Ag", "relative_intensity": null, "raman_active": true, "kinetic_energy": "Cu 96%"}, {"frequency_cm-1": 205, "symmetry": "Bg", "relative_intensity": null, "raman_active": true, "kinetic_energy": "Ge 75%"}, {"frequency_cm-1": 248, "symmetry": "Au (∥ b)", "relative_intensity": 0, "raman_active": false, "kinetic_energy": "Ge 86%"}, {"frequency_cm-1": 257, "symmetry": "Bu (⊥ b)", "relative_intensity": 18, "raman_active": false, "kinetic_energy": "Cu 48%, Ge 30%, O 22%"}, {"frequency_cm-1": 268, "symmetry": "Bg", "relative_intensity": null, "raman_active": true, "kinetic_energy": "Cu 47%, Ge 27%, O 25%"}, {"frequency_cm-1": 275, "symmetry": "Ag", "relative_intensity": null, "raman_active": true, "kinetic_energy": "O 97%"}, {"frequency_cm-1": 307, "symmetry": "Bg", "relative_intensity": null, "raman_active": true, "kinetic_energy": "O 64%, Cu 21%, Ge 15%"}, {"frequency_cm-1": 330, "symmetry": "Bu (⊥ b)", "relative_intensity": 30, "raman_active": false, "kinetic_energy": "O 76%, Ge 21%"}, {"frequency_cm-1": 362, "symmetry": "Bu (⊥ b)", "relative_intensity": 23, "raman_active": false, "kinetic_energy": "Ge 70%, O 23%"}, {"frequency_cm-1": 388, "symmetry": "Bg", "relative_intensity": null, "raman_active": true, "kinetic_energy": "O 97%", "motion": "stretches Ge–O"}, {"frequency_cm-1": 391, "symmetry": "Ag", "relative_intensity": null, "raman_active": true, "kinetic_energy": "Ge 67%, O 32%"}, {"frequency_cm-1": 404, "symmetry": "Au (∥ b)", "relative_intensity": 0, "raman_active": false, "kinetic_energy": "O 97%", "motion": "stretches Ge–O"}, {"frequency_cm-1": 427, "symmetry": "Bu (⊥ b)", "relative_intensity": 27, "raman_active": false, "kinetic_energy": "O 81%, Ge 19%"}, {"frequency_cm-1": 441, "symmetry": "Ag", "relative_intensity": null, "raman_active": true, "kinetic_energy": "O 85%"}, {"frequency_cm-1": 444, "symmetry": "Bu (⊥ b)", "relative_intensity": 21, "raman_active": false, "kinetic_energy": "O 82%", "motion": "stretches Ge–O"}, {"frequency_cm-1": 446, "symmetry": "Au (∥ b)", "relative_intensity": 100, "raman_active": false, "kinetic_energy": "O 76%, Ge 20%", "motion": "stretches Ge–O"}, {"frequency_cm-1": 461, "symmetry": "Au (∥ b)", "relative_intensity": 19, "raman_active": false, "kinetic_energy": "O 93%", "motion": "stretches Ge–O"}, {"frequency_cm-1": 470, "symmetry": "Bg", "relative_intensity": null, "raman_active": true, "kinetic_energy": "O 100%", "motion": "stretches Ge–O"}, {"frequency_cm-1": 513, "symmetry": "Bu (⊥ b)", "relative_intensity": 37, "raman_active": false, "kinetic_energy": "O 81%, Ge 18%", "motion": "stretches Ge–O"}, {"frequency_cm-1": 521, "symmetry": "Ag", "relative_intensity": null, "raman_active": true, "kinetic_energy": "O 99%"}, {"frequency_cm-1": 536, "symmetry": "Bg", "relative_intensity": null, "raman_active": true, "kinetic_energy": "O 95%", "motion": "stretches Ge–O"}, {"frequency_cm-1": 561, "symmetry": "Ag", "relative_intensity": null, "raman_active": true, "kinetic_energy": "O 87%"}, {"frequency_cm-1": 567, "symmetry": "Au (∥ b)", "relative_intensity": 0, "raman_active": false, "kinetic_energy": "O 94%", "motion": "stretches Ge–O"}, {"frequency_cm-1": 605, "symmetry": "Bu (⊥ b)", "relative_intensity": 4, "raman_active": false, "kinetic_energy": "O 95%", "motion": "stretches Ge–O"}, {"frequency_cm-1": 635, "symmetry": "Bu (⊥ b)", "relative_intensity": 26, "raman_active": false, "kinetic_energy": "O 75%, Ge 25%", "motion": "stretches Ge–O"}, {"frequency_cm-1": 642, "symmetry": "Ag", "relative_intensity": null, "raman_active": true, "kinetic_energy": "O 99%", "motion": "stretches Ge–O"}, {"frequency_cm-1": 643, "symmetry": "Bg", "relative_intensity": null, "raman_active": true, "kinetic_energy": "O 97%", "motion": "stretches Ge–O"}, {"frequency_cm-1": 658, "symmetry": "Au (∥ b)", "relative_intensity": 4, "raman_active": false, "kinetic_energy": "O 97%", "motion": "stretches Ge–O"}, {"frequency_cm-1": 689, "symmetry": "Ag", "relative_intensity": null, "raman_active": true, "kinetic_energy": "O 100%", "motion": "stretches Ge–O"}, {"frequency_cm-1": 693, "symmetry": "Bu (⊥ b)", "relative_intensity": 6, "raman_active": false, "kinetic_energy": "O 96%", "motion": "stretches Ge–O"}, {"frequency_cm-1": 736, "symmetry": "Ag", "relative_intensity": null, "raman_active": true, "kinetic_energy": "O 96%", "motion": "stretches Ge–O"}]}, "ground_state": {"method": "r²SCAN", "program": "dft", "energy_above_hull_meV_per_atom": 81, "magnetic_order": "antiferromagnetic"}, "notes_on_the_results": {"notes": ["The Born charges, as means over directions and each element's atoms, are 2.17 for Cu, 3.88 for Ge and −2.00 for O. A line's dipole needn't follow from the mean Born charges, since their principal values run from 1.61 to 2.65 for Cu, from 2.60 to 4.88 for Ge and from −2.40 to −1.40 for O.", "The remaining notes are on the crystal's structure and ground state.", "Without a U, the gap in r²SCAN of a compound with moments on an open d shell can be several times too narrow."]}, "run_times": {"this_property": ["r²SCAN finite-difference Γ-point phonons with their ground state (26 atoms, 100 k-points, spin-polarised): 27 min on 16 vCPUs (AMD EPYC).", "r²SCAN single point with Berry-phase polarisation, 40 runs (26 atoms, 224 k-points, spin-polarised): 53 s to 2.6 min each on 16 vCPUs, summing to 56 min.", "HSE06 single point (26 atoms, 32 k-points, spin-polarised): 80 s on 16 vCPUs (Intel Xeon 6975P-C).", "HSE06 DFPT permittivity and Born charges with their ground state (26 atoms, 32 k-points, further k-points of its own for the field's response, spin-polarised): 9.5 min on 32 vCPUs (AMD EPYC).", "Together these used 28 vCPU-hours."]}}